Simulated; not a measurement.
{"formula": "TaNiAs2", "space_group": "Pnma", "property": "electric field gradients and quadrupole couplings", "method": {"name": "r²SCAN", "program": "our DFT code", "known_error": "In our tests on 74 crystals, 83 quadrupole couplings of various elements lay typically 10% from the measured ones, and within 25% four times in five, though small ones can be far off."}, "notes": ["The gradients are for atoms at rest. Vzz is the tensor's principal value of largest size. A coupling is the size of eQVzz/h, for the isotope's tabulated quadrupole moment Q (Stone, IAEA, INDC(NDS)-0833, 2021). A site's number counts its element's sites in the structure's order.", "Spin–orbit coupling is left out, which can move the gradients at and beside Ta. In our tests it moved some heavy elements' by next to nothing, and Bi's in Bi₂Se₃ by over half.", "The gradient at Ni is less sure than the known error says. In our repeats of gradients over 0.3 × 10²¹ V/m² that passed our other checks, our DFT code's and VASP's sizes differed by over a quarter at 17 of 48 sites of Ni and 12 of 44 of Ir, against 4% of all others."], "caution": "Some of these results are doubtful; see the notes after them.", "values": {"sites": {"Ta": {"Vzz_1e21_V_per_m2": -7.15, "asymmetry": 0.14, "isotope": "181Ta", "quadrupole_coupling_size_MHz": 548, "highest_NQR_line_MHz": 117}, "Ni": {"Vzz_1e21_V_per_m2": -2.87, "asymmetry": 0.31, "isotope": "61Ni", "quadrupole_coupling_size_MHz": 11.3, "highest_NQR_line_MHz": 5.72}, "As1": {"Vzz_1e21_V_per_m2": 7.62, "asymmetry": 0.1, "Vzz_axis": "at 47° to its shortest bond (to Ni)", "isotope": "75As", "quadrupole_coupling_size_MHz": 57.3, "highest_NQR_line_MHz": 28.7}, "As2": {"Vzz_1e21_V_per_m2": 10.6, "asymmetry": 0.73, "Vzz_axis": "at 64° to its shortest bond (to Ni)", "isotope": "75As", "quadrupole_coupling_size_MHz": 79.8, "highest_NQR_line_MHz": 43.3}}}, "structure": {"cell": {"a": 5.627, "b": 3.49, "c": 12.513}, "sites": [["Ta", "4c", 0.0059, 0.25, 0.1712], ["Ni", "4c", 0.025, 0.25, 0.4108], ["As", "4c", 0.1501, 0.25, 0.6906], ["As", "4c", 0.1984, 0.25, 0.9643]], "relaxed_in": "r²SCAN", "starting_structure": "a calculated one from the Alexandria database"}, "ground_state": {"method": "r²SCAN", "program": "our DFT code", "energy_above_hull_meV_per_atom": 20, "magnetic_order": "none"}, "notes_on_the_results": {"notes": ["By Löwdin's projections, As1's p orbital along the axis of Vzz holds 1.18 electrons, and the two across it 1.25 each on average; As2's p orbital along the axis of Vzz holds 1.13 electrons, and the two across it 1.26 each on average. These counts move charge from anions to cations, so they compare only between sites with like neighbours, and to about 0.03 electron. In our tests an imbalance of under 0.2 electron followed the gradient poorly.", "At Ta and Ni, a coarser mesh of k-points may change the gradient by up to a quarter, or by 0.04 × 10²¹ V/m² where it is small."]}, "run_times": {"this_property": ["Our DFT code, r²SCAN single point with electric field gradients, 2 runs (16 atoms): 14 s (360 k-points) and 27 s (792 k-points) on 16 vCPUs (AMD EPYC).", "Our DFT code, r²SCAN single point (16 atoms, 360 k-points): 26 s on 16 vCPUs (AMD EPYC).", "Together these used 18 vCPU-minutes."]}}